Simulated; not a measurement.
{"formula": "MgGa2TeO6", "space_group": "C2/c", "property": "Seebeck coefficient against doping and temperature", "of": {"carriers": "holes"}, "method": {"name": "Boltzmann equation at a constant relaxation time, on r²SCAN's bands with spin–orbit coupling", "program": "The DFT code and BoltzTraP2 26.3.1", "known_error": "In our only tests with gaps over 1 eV in r²SCAN, on three oxides and TiCoSb, whose gaps reach 2.2 eV, it fell short of all 14 measured coefficients, typically by a third."}, "notes": ["BoltzTraP2 interpolated the bands from 245 k-points that symmetry leaves distinct, and misses further points near the edges by about 1 meV.", "Each mass is that of one parabolic band with as many holes and the same conductivity or Seebeck coefficient.", "The values without an axis are for grains of all orientations side by side. In so low a symmetry the axes are the conductivity's principal ones, which are found anew at each doping and temperature.", "While one sign of carrier conducts, the coefficient depends on how the relaxation time changes with energy, and not on its length. The second set of values has scattering in proportion to the density of states, which in doped crystals missed measurements by more, nearly always falling short, and sometimes had the wrong sign.", "Doping only moves the Fermi level in the static crystal's bands, which is crude at 10²¹ per cm³. Phonon drag and polarons are left out, and whether the crystal can be so doped or so heated isn't calculated.", "The remaining notes are on the crystal's structure and ground state.", "The gap in r²SCAN is typically 20 to 30% too narrow, by our tests."], "caution": "Some of these results are doubtful; see the notes after them.", "structure": {"cell": {"a": 10.369, "b": 8.609, "c": 5.509, "beta": 103.03}, "sites": [["Mg", "4e", 0, 0.0926, 0.25], ["Ga", "8f", 0.2126, 0.4009, 0.2628], ["Te", "4e", 0, 0.7174, 0.25], ["O", "8f", 0.0994, 0.1075, 0.6406], ["O", "8f", 0.1173, 0.2358, 0.1021], ["O", "8f", 0.1658, 0.4303, 0.559]], "relaxed_in": "r²SCAN", "starting_structure": "a calculated one from the Alexandria database"}, "values": {"net_doping_per_cm3": [1e+18, 1e+19, 1e+20, 1e+21], "seebeck_coefficient_microvolt_per_K": {"300 K": [762, 564, 366, 174], "600 K": [814, 615, 417, 217], "900 K": [832, 633, 435, 234]}, "seebeck_coefficient_with_scattering_by_density_of_states_microvolt_per_K": {"300 K": [725, 527, 331, 155], "600 K": [811, 612, 415, 221], "900 K": [851, 653, 454, 258]}, "seebeck_coefficient_by_axis_microvolt_per_K": {"best conducting": {"300 K": [765, 566, 369, 176], "600 K": [816, 617, 419, 219], "900 K": [834, 635, 436, 236]}, "second": {"300 K": [774, 575, 378, 184], "600 K": [820, 621, 423, 222], "900 K": [833, 634, 436, 234]}, "third": {"300 K": [741, 542, 345, 152], "600 K": [797, 599, 401, 202], "900 K": [824, 626, 427, 228]}}, "conductivity_over_relaxation_time_1e18_per_ohm_m_s": {"300 K": [0.0067, 0.067, 0.66, 6.2], "600 K": [0.0054, 0.054, 0.53, 5.1], "900 K": [0.0045, 0.045, 0.45, 4.3]}, "conductivity_over_relaxation_time_by_axis_1e18_per_ohm_m_s": {"best conducting": {"300 K": [0.01, 0.1, 1.0, 9.6], "600 K": [0.0084, 0.084, 0.84, 8.0], "900 K": [0.0071, 0.071, 0.71, 6.8]}, "second": {"300 K": [0.0055, 0.055, 0.55, 5.4], "600 K": [0.0048, 0.048, 0.48, 4.6], "900 K": [0.0041, 0.041, 0.41, 3.9]}, "third": {"300 K": [0.0042, 0.042, 0.42, 3.6], "600 K": [0.0029, 0.029, 0.29, 2.6], "900 K": [0.0023, 0.023, 0.23, 2.2]}}, "fermi_level_below_the_valence_band_top_eV": {"300 K": [-0.17, -0.11, -0.05, 0.02], "600 K": [-0.39, -0.27, -0.15, -0.02], "900 K": [-0.62, -0.44, -0.27, -0.08]}, "conductivity_mass_in_electron_masses": {"300 K": [4.2, 4.2, 4.3, 4.5], "600 K": [5.3, 5.3, 5.3, 5.5], "900 K": [6.3, 6.3, 6.3, 6.5]}, "seebeck_mass_in_electron_masses": {"300 K": [8.0, 8.0, 8.0, 7.6], "600 K": [6.0, 6.0, 5.9, 5.6], "900 K": [4.6, 4.6, 4.5, 4.3]}, "highest_power_factor_over_relaxation_time_1e10_W_per_m_K2_s": {"300 K": 19, "600 K": 24, "900 K": 24}, "doping_at_that_power_factor_per_cm3": {"300 K": 1e+21, "600 K": 1e+21, "900 K": 1e+21}, "seebeck_coefficient_at_that_power_factor_microvolt_per_K": {"300 K": 174, "600 K": 217, "900 K": 234}, "gap_of_these_bands_eV": 3.41}, "ground_state": {"method": "r²SCAN", "program": "dft", "energy_above_hull_meV_per_atom": 57, "magnetic_order": "none"}, "notes_on_the_results": {"notes": ["The bands have a gap of 3.41 eV, against a gap of 3.45 eV without spin–orbit coupling.", "Within 0.3 eV of their top, the valence bands have maxima at a point near k = (0.77, 0.23, 0.17) (2 valleys) and at the zone-boundary point k = (0, 0, 0.5) (one valley, 0.07 eV lower). Here k is in the reciprocal axes of the conventional cell. Valleys with a barrier of under 15 meV between them count as one.", "The highest power factor is sought among the dopings of 10¹⁷ to 10²¹ per cm³ that give the coefficient the carriers' own sign, and leave the Fermi level within 0.5 eV of the gap. At 300, 600 and 900 K it is still rising at one of those limits."]}, "run_times": {"this_property": ["r²SCAN+SOC single point with band energies, 2 runs (20 atoms, 48 k-points): 36 s (bands at 55 k-points) and 48 s (bands at 222 k-points) on 16 vCPUs.", "BoltzTraP2, band interpolation and Boltzmann transport (20 atoms, 8 bands, 245 irreducible k-points): 4 s on 4 vCPUs (AMD EPYC).", "BoltzTraP2, band interpolation and search for valleys (20 atoms, 8 bands, 245 irreducible k-points): 2 s on 4 vCPUs (AMD EPYC).", "Together these used 23 vCPU-minutes."]}}